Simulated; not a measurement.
{"material": "ZrO2 with In on 12.5% of the cation sites and Nb on 12.5% of the cation sites, stress-free", "wanted": "its permittivity, stiffness and piezoelectric constants", "series": ["Fluorite oxides with 4 In on cation sites and 4 Nb on cation sites, in a cell of 32 formula units, stress-free: the host changes", "ZrO2 with 4 X on cation sites and 4 Nb on cation sites, in a cell of 32 formula units, stress-free: the element X changes", "ZrO2 with n In on cation sites and n Nb on cation sites, in a cell of 32 formula units, stress-free: the number n changes"], "method": "Plane-wave PAW DFT in our DFT code, at 0 K, in a neutral periodic cell of 32 formula units, Zr24In4Nb4O64, with a smooth cutoff centred at 570 eV (510 in HSE06). Structures were searched with the learned potential PET-MAD, and relaxed on the forces of r²SCAN+rVV10. The cations are in one fixed quasi-random arrangement. The search for the tetragonal phase leans against forms in which Hf and Zr lose their eighth bond, so such a form can lie lower. The cell's edges are relaxed and its angles held, but for the monoclinic one. Values in r²SCAN, PBEsol, LDA and HSE06 are each relaxed again in that functional, on its own lattice. Gaps are between the last filled and the first empty level on four k-points that include Γ, after a search for lower electronic states. Optical permittivities and Born charges are by perturbation theory, on k-points that our DFT code refines. The ions' harmonic response, the stiffness and the Berry phases are by finite differences on the k-point (¼, ¼, ¼), and in HSE06 on those four points.", "definitions": "Permittivities are relative and at fixed strain, stiffnesses are at fixed field, and piezoelectric constants are the proper ones. All are those of one domain, with no part from moving walls, hopping defects or a change of phase. Axes 1, 2 and 3 are x, y and z, which lie along or near each cell's a, b and c. In the polar phase a is the long axis, and c points along the polarisation as counted from the fluorite structure. The tetragonal phase has a cell like the fluorite's, and its fourfold axis is that of its largest shift, which is usually a. d33f is along c, with the plane across it clamped. A mean is a third of the trace. The effective polar frequency is that at which one vibration with all the Born charges' strength would give the ions' part of the permittivity. The shifts are means along axis 3, for a field or a strain along it, and linearity is tested only there. Coordinations are Hoppe's effective ones.", "known_errors": ["Mean errors of r²SCAN+rVV10 against measurements at room temperature, with marks that were set beforehand: monoclinic and polar fluorites' static permittivity, 17% on 4 values (mark 25%); bulk yttria-stabilised zirconia's static permittivity, 21% on 4 values (mark 20%) and 44% on 1 change with doping, which misses; doped tetragonal and cubic films' static permittivity, 41% on 6 values (mark 25%), which misses; yttria-stabilised zirconia's optical permittivity, 9% on 1 value (mark 10%).", "For HfO2 and its alloys alone, the sizes were off by these amounts: static permittivity −31 to +145% (8 values).", "For ZrO2 and its alloys alone, the sizes were off by these amounts: static permittivity −11 to +27% (6 values); optical permittivity +9% (1 value).", "Laboratories differ by up to about half on these permittivities. Stiffnesses, piezoelectric constants, strained films and uncompensated vacancies weren't checked against measurements.", "Against denser k-meshes, in one or two doped cells, the semilocal permittivities, stiffnesses and e33 moved by 0.2% at most, and the shears' e by under 2%, but the one k-point splits tetragonal HfO2's two equal principal values by up to 6%.", "In 16 polar cells VASP, along our DFT code's patterns of shifts, differed on average by 2.9% in the ions' part of ε33, 3.7% in e33 and 0.6% in C33.", "In 3 doped hafnias, the standard deviation between two or three quasi-random arrangements was 0 to 2% in the monoclinic phase's mean static permittivity, 1 to 5% in the polar one's, 18 to 39% in the tetragonal one's and 7 to 43% in e33.", "In 5 doped zirconias, the standard deviation between two or three quasi-random arrangements was 0 to 1% in the monoclinic phase's mean static permittivity, 1 to 10% in the polar one's, 2 to 7% in the tetragonal one's and 3 to 32% in e33."], "doubts": ["Some of these results are doubtful; see the notes after them."], "phases": {"polar orthorhombic (Pca2₁)": {"mean_static_permittivity": {"r²SCAN+rVV10": 26.4, "r²SCAN": 27.6, "PBEsol": 28.0, "LDA": 25.8, "HSE06": 27.1}, "static_permittivity_11_22_33": {"r²SCAN+rVV10": [22.3, 28.3, 28.6], "r²SCAN": [22.4, 30.0, 30.3], "PBEsol": [23.7, 30.6, 29.6], "LDA": [22.5, 28.0, 26.9], "HSE06": [21.4, 29.7, 30.1]}, "mean_optical_permittivity": {"r²SCAN+rVV10": 5.18, "r²SCAN": 5.14, "PBEsol": 5.67, "LDA": 5.66, "HSE06": 4.76}, "e33_C_per_m2": {"r²SCAN+rVV10": -1.93, "r²SCAN": -1.9, "PBEsol": -1.82, "LDA": -1.94, "HSE06": -2.01}, "e31_C_per_m2": {"r²SCAN+rVV10": -2.74, "r²SCAN": -3.33, "PBEsol": -2.62, "LDA": -1.99, "HSE06": -3.79}, "e32_C_per_m2": {"r²SCAN+rVV10": -2.15, "r²SCAN": -2.28, "PBEsol": -2.01, "LDA": -1.82, "HSE06": -2.35}, "e15_C_per_m2": {"r²SCAN+rVV10": -0.39, "r²SCAN": -0.49, "PBEsol": -0.39, "LDA": -0.28, "HSE06": -0.58}, "e24_C_per_m2": {"r²SCAN+rVV10": 0.73, "r²SCAN": 0.71, "PBEsol": 0.78, "LDA": 0.78, "HSE06": 0.56}, "d33_pm_per_V": {"r²SCAN+rVV10": -2.9, "r²SCAN": -2.4, "PBEsol": -2.7, "LDA": -3.6, "HSE06": -2.9}, "d31_pm_per_V": {"r²SCAN+rVV10": -7.1, "r²SCAN": -11.3, "PBEsol": -7.1, "LDA": -3.6, "HSE06": -16.3}, "d32_pm_per_V": {"r²SCAN+rVV10": -2.7, "r²SCAN": -2.5, "PBEsol": -2.4, "LDA": -2.2, "HSE06": -2.1}, "d15_pm_per_V": {"r²SCAN+rVV10": -5.0, "r²SCAN": -7.0, "PBEsol": -5.4, "LDA": -3.4, "HSE06": -9.1}, "d24_pm_per_V": {"r²SCAN+rVV10": 8.9, "r²SCAN": 8.9, "PBEsol": 10.2, "LDA": 9.5, "HSE06": 6.8}, "d33f_pm_per_V": {"r²SCAN+rVV10": -5.45, "r²SCAN": -5.38, "PBEsol": -5.34, "LDA": -5.5, "HSE06": -5.65}, "C11_C22_C33_GPa": {"r²SCAN+rVV10": [307, 363, 353], "r²SCAN": [260, 357, 354], "PBEsol": [297, 350, 341], "LDA": [352, 372, 353], "HSE06": [221, 364, 361]}, "C23_C13_C12_GPa": {"r²SCAN+rVV10": [119, 84, 119], "r²SCAN": [116, 67, 97], "PBEsol": [119, 86, 118], "LDA": [129, 108, 146], "HSE06": [115, 49, 82]}, "C44_C55_C66_GPa": {"r²SCAN+rVV10": [82, 78, 115], "r²SCAN": [80, 68, 107], "PBEsol": [76, 73, 108], "LDA": [82, 83, 120], "HSE06": [81, 62, 104]}, "Hill_bulk_and_shear_moduli_GPa": {"r²SCAN+rVV10": [184, 100], "r²SCAN": [167, 94], "PBEsol": [180, 94], "LDA": [204, 102], "HSE06": [152, 92]}, "gap_eV": {"r²SCAN+rVV10": 3.51, "r²SCAN": 3.53, "PBEsol": 3.08, "LDA": 3.1, "HSE06": 4.74}, "lattice_constants_A": {"r²SCAN+rVV10": [5.272, 5.041, 5.079], "r²SCAN": [5.296, 5.053, 5.094], "PBEsol": [5.263, 5.035, 5.071], "LDA": [5.212, 4.999, 5.028], "HSE06": [5.29, 5.038, 5.082]}, "what_explains_them_in_r²SCAN+rVV10": {"volume_per_cation_site_A3": 33.75, "density_g_per_cm3": 6.219, "by_element": {"In": {"coordination": 6.5, "bond_A": 2.194, "bader_charge_e": 2.03, "mean_born_charge_e": 3.71, "shift_against_O_pm_per_MV_per_cm": 0.93, "shift_against_O_pm_per_percent_of_strain": -1.56}, "Zr": {"coordination": 6.7, "bond_A": 2.143, "bader_charge_e": 2.69, "mean_born_charge_e": 5.4, "shift_against_O_pm_per_MV_per_cm": 0.97, "shift_against_O_pm_per_percent_of_strain": -1.32}, "Nb": {"coordination": 6.3, "bond_A": 2.036, "bader_charge_e": 2.88, "mean_born_charge_e": 6.27, "shift_against_O_pm_per_MV_per_cm": 0.93, "shift_against_O_pm_per_percent_of_strain": -1.18}, "O": {"coordination": 3.3, "bond_A": 2.129, "bader_charge_e": -1.32, "mean_born_charge_e": -2.65}}, "largest_shear_stress_that_the_held_shape_leaves_GPa": 0.4, "anions'_mean_polar_shift_A": 0.283, "effective_polar_frequency_per_cm": 297, "ions'_part_of_the_permittivity_33": {"linear": 23.6, "between fields of ±1 MV/cm": 23.6}, "with_the_ions_clamped": {"e33_C_per_m2": 0.64, "C33_GPa": 418}, "ions'_part_of_e33_C_per_m2": {"linear": -2.57, "between strains of ±0.5%": -2.57}}}, "tetragonal (P4₂/nmc)": {"mean_static_permittivity": {"r²SCAN+rVV10": 58.4, "r²SCAN": 71.5, "PBEsol": 70.0, "LDA": 56.6, "HSE06": 117.8}, "static_permittivity's_principal_values": {"r²SCAN+rVV10": [18.4, 62.9, 93.9], "r²SCAN": [18.4, 73.3, 122.7], "PBEsol": [19.6, 69.3, 121.1], "LDA": [19.5, 59.1, 91.3], "HSE06": [18.4, 60.9, 274.2]}, "mean_optical_permittivity": {"r²SCAN+rVV10": 5.14, "r²SCAN": 5.09, "PBEsol": 5.63, "LDA": 5.66, "HSE06": 4.71}, "Hill_bulk_and_shear_moduli_GPa": {"r²SCAN+rVV10": [169, 55]}, "gap_eV": {"r²SCAN+rVV10": 3.74, "r²SCAN": 3.8, "PBEsol": 3.28, "LDA": 3.22, "HSE06": 5.08}, "lattice_constants_A": {"r²SCAN+rVV10": [5.242, 5.082, 5.079], "r²SCAN": [5.28, 5.09, 5.093], "PBEsol": [5.228, 5.073, 5.072], "LDA": [5.153, 5.035, 5.03], "HSE06": [5.3, 5.071, 5.085]}, "share_of_Hf_and_Zr_with_eight_bonds_of_those_that_vacancies_allow": {"r²SCAN+rVV10": 1.0, "r²SCAN": 0.88, "PBEsol": 1.0, "LDA": 1.0, "HSE06": 0.71}, "what_explains_them_in_r²SCAN+rVV10": {"volume_per_cation_site_A3": 33.83, "density_g_per_cm3": 6.204, "by_element": {"In": {"coordination": 6.0, "bond_A": 2.18, "bader_charge_e": 2.03, "mean_born_charge_e": 3.67, "shift_against_O_pm_per_MV_per_cm": 3.46}, "Zr": {"coordination": 6.5, "bond_A": 2.145, "bader_charge_e": 2.7, "mean_born_charge_e": 5.46, "shift_against_O_pm_per_MV_per_cm": 3.45}, "Nb": {"coordination": 4.8, "bond_A": 1.951, "bader_charge_e": 2.85, "mean_born_charge_e": 6.1, "shift_against_O_pm_per_MV_per_cm": 2.88}, "O": {"coordination": 3.0, "bond_A": 2.117, "bader_charge_e": -1.32, "mean_born_charge_e": -2.66}}, "largest_shear_stress_that_the_held_shape_leaves_GPa": 0.3, "anions'_mean_tetragonal_shift_along_a_b_c_A": [0.3, 0.07, 0.03], "effective_polar_frequency_per_cm": 187, "ions'_part_of_the_permittivity_33": {"linear": 81.6, "between fields of ±1 MV/cm": 79.4}}}, "monoclinic (P2₁/c)": {"mean_static_permittivity": {"r²SCAN+rVV10": 21.1, "r²SCAN": 21.4, "PBEsol": 22.0, "LDA": 20.8, "HSE06": 20.7}, "static_permittivity's_principal_values": {"r²SCAN+rVV10": [16.7, 22.7, 23.9], "r²SCAN": [17.0, 22.7, 24.4], "PBEsol": [17.6, 23.4, 25.1], "LDA": [16.6, 22.2, 23.6], "HSE06": [16.7, 21.8, 23.7]}, "mean_optical_permittivity": {"r²SCAN+rVV10": 5.03, "r²SCAN": 4.97, "PBEsol": 5.47, "LDA": 5.47, "HSE06": 4.6}, "Hill_bulk_and_shear_moduli_GPa": {"r²SCAN+rVV10": [151, 84]}, "gap_eV": {"r²SCAN+rVV10": 3.34, "r²SCAN": 3.34, "PBEsol": 2.89, "LDA": 2.91, "HSE06": 4.52}, "lattice_constants_A": {"r²SCAN+rVV10": [5.278, 5.111, 5.217], "r²SCAN": [5.336, 5.141, 5.201], "PBEsol": [5.292, 5.115, 5.198], "LDA": [5.226, 5.068, 5.171], "HSE06": [5.335, 5.136, 5.171]}, "what_explains_them_in_r²SCAN+rVV10": {"angles_deg": [90.0, 90.0, 98.8], "volume_per_cation_site_A3": 34.77, "density_g_per_cm3": 6.036, "by_element": {"In": {"coordination": 6.5, "bond_A": 2.187, "bader_charge_e": 2.03, "mean_born_charge_e": 3.67, "shift_against_O_pm_per_MV_per_cm": 0.64}, "Zr": {"coordination": 6.7, "bond_A": 2.14, "bader_charge_e": 2.68, "mean_born_charge_e": 5.34, "shift_against_O_pm_per_MV_per_cm": 0.62}, "Nb": {"coordination": 6.4, "bond_A": 2.039, "bader_charge_e": 2.88, "mean_born_charge_e": 6.27, "shift_against_O_pm_per_MV_per_cm": 0.64}, "O": {"coordination": 3.4, "bond_A": 2.13, "bader_charge_e": -1.31, "mean_born_charge_e": -2.62}}, "largest_shear_stress_that_the_held_shape_leaves_GPa": 0.4, "effective_polar_frequency_per_cm": 337, "ions'_part_of_the_permittivity_33": {"linear": 17.5, "between fields of ±1 MV/cm": 17.5}}}}, "changes": {"from": "ZrO2, stress-free", "the polar phase's mean static permittivity": {"r²SCAN+rVV10": 1.4, "r²SCAN": 1.8, "PBEsol": 1.6, "LDA": 1.3, "HSE06": 2.3, "methods_agree_on_the_sign": "yes"}, "the polar phase's e33, in C/m²": {"r²SCAN+rVV10": -0.27, "r²SCAN": -0.42, "PBEsol": -0.26, "LDA": -0.16, "HSE06": -0.6, "methods_agree_on_the_sign": "yes"}, "the polar phase's d33 with its plane clamped, in pm/V": {"r²SCAN+rVV10": -1.02, "r²SCAN": -1.48, "PBEsol": -1.05, "LDA": -0.74, "HSE06": -2.09, "methods_agree_on_the_sign": "yes"}, "the tetragonal phase's mean static permittivity": {"r²SCAN+rVV10": 9.7, "r²SCAN": 14.7, "PBEsol": 18.5, "LDA": 16.4, "HSE06": 65.5, "methods_agree_on_the_sign": "yes"}, "the monoclinic phase's mean static permittivity": {"r²SCAN+rVV10": 1.3, "r²SCAN": 1.3, "PBEsol": 1.4, "LDA": 1.3, "HSE06": 1.5, "methods_agree_on_the_sign": "yes"}}, "r²SCAN+rVV10_structure_of_the_polar_phase": {"cell_A": [[10.544, 0.0, 0.0], [0.0, 10.083, 0.0], [0.0, 0.0, 10.157]], "fractional_positions": {"In": "0.9851 0.9947 0.9950; 0.5125 0.7525 0.7440; 0.4799 0.4967 0.4969; 0.2340 0.2516 0.9962", "Zr": "0.9834 0.9922 0.4998; 0.0121 0.7593 0.7486; 0.0115 0.7608 0.2471; 0.9867 0.4927 0.9988; 0.9859 0.4934 0.5003; 0.0169 0.2578 0.7489; 0.0192 0.2566 0.2493; 0.7631 0.9895 0.7522; 0.7663 0.9923 0.2493; 0.7346 0.7609 0.0021; 0.7320 0.7589 0.5006; 0.7671 0.4927 0.2479; 0.7345 0.2569 0.0022; 0.7365 0.2586 0.4995; 0.4850 0.9888 0.9985; 0.4858 0.9913 0.5050; 0.5160 0.7596 0.2515; 0.4855 0.4913 0.0025; 0.5147 0.2589 0.7504; 0.2649 0.9893 0.7524; 0.2634 0.9931 0.2458; 0.2369 0.7582 0.0023; 0.2354 0.7615 0.5031; 0.2354 0.2588 0.5037", "Nb": "0.7665 0.4899 0.7502; 0.5166 0.2593 0.2513; 0.2676 0.4912 0.7541; 0.2649 0.4904 0.2505", "O": "0.8638 0.8489 0.8706; 0.8827 0.8561 0.6238; 0.8651 0.8575 0.3746; 0.8797 0.8534 0.1262; 0.9332 0.5843 0.8122; 0.8142 0.5888 0.5793; 0.9334 0.5927 0.3224; 0.8171 0.5895 0.0690; 0.8591 0.3610 0.8706; 0.8875 0.3585 0.6244; 0.8644 0.3595 0.3746; 0.8881 0.3575 0.1228; 0.9290 0.0932 0.8114; 0.8142 0.0903 0.5673; 0.9315 0.0925 0.3221; 0.8120 0.0914 0.0720; 0.6181 0.8867 0.8746; 0.6339 0.8998 0.6216; 0.6156 0.8992 0.3730; 0.6322 0.8949 0.1250; 0.6888 0.6410 0.8189; 0.5659 0.6678 0.5571; 0.6837 0.6597 0.3177; 0.5665 0.6591 0.0684; 0.6152 0.3940 0.8754; 0.6471 0.3939 0.6324; 0.6075 0.3873 0.3728; 0.6362 0.3923 0.1270; 0.6786 0.1558 0.8272; 0.5661 0.1643 0.5702; 0.6816 0.1663 0.3135; 0.5623 0.1635 0.0803; 0.3623 0.8572 0.8783; 0.3789 0.8575 0.6240; 0.3657 0.8619 0.3738; 0.3865 0.8512 0.1248; 0.4253 0.5834 0.8221; 0.3088 0.5925 0.5848; 0.4254 0.5901 0.3073; 0.3120 0.5835 0.0756; 0.3624 0.3597 0.8741; 0.3823 0.3582 0.6280; 0.3587 0.3582 0.3675; 0.3949 0.3568 0.1329; 0.4333 0.0912 0.8208; 0.3180 0.0906 0.5685; 0.4382 0.1056 0.3197; 0.3205 0.0822 0.0712; 0.1173 0.8861 0.8743; 0.1319 0.8959 0.6246; 0.1140 0.8879 0.3751; 0.1401 0.8860 0.1291; 0.1842 0.6482 0.8152; 0.0638 0.6642 0.5648; 0.1865 0.6471 0.3162; 0.0635 0.6613 0.0645; 0.1178 0.3985 0.8719; 0.1393 0.4007 0.6285; 0.1190 0.3968 0.3756; 0.1409 0.4027 0.1314; 0.1808 0.1581 0.8084; 0.0642 0.1663 0.5647; 0.1844 0.1569 0.3254; 0.0686 0.1616 0.0783"}}, "notes_on_the_results": {"doubts": ["In HSE06 the tetragonal cell has distorted with the cell's own period, and only 71% of the Hf and Zr that could have eight bonds keep them. That can halve its permittivity. The other methods are in a less distorted form.", "The methods disagree widely on the tetragonal phase's mean static permittivity: from 56.6 to 117.8."]}, "run_times": ["one phase's search with PET-MAD, and its r²SCAN+rVV10 relaxations in our DFT code, 6 runs (96 atoms): 209 to 517 s each on 8 vCPUs (AMD EPYC).", "r²SCAN+rVV10 relaxations and responses to fields and strains, for 3 phases, in our DFT code (96 atoms): 175 s on one H200.", "the phases relaxed again in r²SCAN, in our DFT code, with steps from PET-MAD (96 atoms): 223 s on 8 vCPUs (AMD EPYC).", "r²SCAN relaxations and responses to fields and strains, for 3 phases, in our DFT code (96 atoms): 118 s on one H200.", "the phases relaxed again in PBEsol, in our DFT code, with steps from PET-MAD (96 atoms): 191 s on 8 vCPUs (AMD EPYC).", "PBEsol relaxations and responses to fields and strains, for 3 phases, in our DFT code (96 atoms): 95 s on one H200.", "the phases relaxed again in LDA, in our DFT code, with steps from PET-MAD (96 atoms): 149 s on 8 vCPUs (AMD EPYC).", "LDA relaxations and responses to fields and strains, for 3 phases, in our DFT code (96 atoms): 88 s on one H200.", "HSE06 relaxations and responses to fields and strains, for 3 phases, in our DFT code (96 atoms): 410 s on one H200."]}